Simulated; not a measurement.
{"film": "amorphous InGaZnO₄ of low density (4.75 g/cm³)", "defect": "one added H", "method": "Plane-wave PAW DFT in VASP 6.6.1, with the potentials In_d, Ga_d_GW, Zn, O and H, at 450 eV, in a periodic amorphous cell of about 72 metal atoms, made self-consistent at the one k-point (¼, ¼, ¼). Each run begins with a rough one in PBEsol, which in a charged cell gives a BRMIX warning, as it starts from neutral atoms. Every run is a single point at a structure that r²SCAN relaxed in our DFT code, in a cell that a learned potential had quenched. A defect's structure is a minimum from a search about one site. It needn't be the lowest there, nor its charge the stable one. The cell has one defect for about 100 O, and a uniform background cancels any charge. Its O are matched to the perfect film's by the least movement, which also names any vacant site, and a distance from the defect is from the nearest of that site and its H. r²SCAN and LAK are meta-GGAs, and HSE06 is a screened hybrid. A shift is a core electron's binding energy, as XPS sees it, less its element's mean in the perfect cell. An initial-state shift has no hole, and is that of the depth of r²SCAN's 1s level, for the metals too. A shift with the hole comes from the cost in total energy of taking an electron from one atom's O 1s, In 3d, Ga 2p or Zn 2p shell and out of the cell, while the valence electrons relax, without spin, and the atoms and the other core electrons are held. That cost less the 1s level's depth is set against its mean over eight O, or two atoms of that metal, drawn at random from the perfect cell, and the difference is added to the initial-state shift. A defect's cell is aligned with the perfect one on the levels of the half of the atoms that lie furthest from the defect. The atoms described are any hydroxyl's O, the nearest metal to any H on metal and, where electrons are trapped, the nearby metal or pair of metals whose spheres gain most s electrons in r²SCAN. Beside an H, those must also match the metals that hold the electrons in our DFT code. If that leaves no O or no metal, the most changed one is added, which is that within 4 Å whose 1s level the defect moves most, up or down. In, Ga and Zn count as bonded to O within 2.65, 2.35 and 2.5 Å, and to H within 2.45, 2.2 and 2.25, and H to O within 1.3.", "film's_making": "The film is modelled by 8 cubic, periodic and stoichiometric cells of 168 atoms, with no surface and no hydrogen of their own. A learned potential cooled each from a melt, at 10 K/ps from 1,900 to 700 K, in a swollen box that it then released, which left it less dense, with wider voids. r²SCAN relaxed the cells to zero pressure, though a cube keeps a shear stress of about 1 GPa, and aged them: it put a vacancy (neutral, and +2) or a proton at each O, or a hydride beside each metal atom, relaxed, undid that and relaxed again, and kept any form that was over 0.04 eV lower with no O–O or metal–metal bond. A wider search can still find lower ones. A sputtered or ALD film isn't made so, and its structure may differ.", "known_errors": "An initial-state shift can have the wrong sign beside a defect: in our first 450 or so defects, r²SCAN's hole added 0.4 to 1.0 eV at a hydroxyl, and took 0.3 to 1.0 eV from a metal with trapped electrons, 0.2 ± 0.1 from a hydride's metal and 0.1 ± 0.2 from an O beside a vacancy. Beside a charged defect that was alone, with no free carriers, the shifts would be roughly 0.2 eV higher for each positive charge and lower for each negative one, which can be 100% of them, and that isn't added. The few drawn atoms leave the zero of the shifts with a hole unsure by about 0.04 eV, or 8% of a shift of 0.5 eV. In five defects' cells, a cutoff of 600 eV or four k-points moved r²SCAN's shifts by at most 0.01 eV, or 2% of their mean size. Between gases, such shifts were within about 5% of those of PySCF with all electrons, though each metal had only two or three gases. No larger cell was tried, and no second code has repeated a film.", "lab_check": "Against hydroxyls' measured O 1s shifts in eight crystalline hydroxides and oxyhydroxides, r²SCAN's were 14% (0.16 eV) off on average, mostly too small, which passes our bar of 25%. LAK's and HSE06's were 12% off. In amorphous InGaZnO₄, ZnGa₂O₄ and ZnAl₂O₄, seven separations of O 1s from a metal's line, less the same in that metal's own oxide, were 92% (0.23 eV) off in r²SCAN, which misses that bar, though the sources themselves scatter by 0.1 to 0.3 eV. The shifts of metal–metal bonds in GaSe and InSe had the right sign and were 33% too small, but are too few for a test. No shift at a vacancy or a hydride was checked.", "series": "XPS shifts: added H atoms in amorphous InGaZnO₄ of low density (4.75 g/cm³)", "cell": {"name": "cell 5, site 161", "atoms_with_no_defect": "In24 Ga24 Zn24 O96", "side_Å": 13.77, "film's_density_g/cm³": 4.75}, "charge": "−1", "hydrogen_is": "a hydroxyl", "atoms_within_4_Å_of_the_defect_or_described_below,_by_their_numbers_in_this_cell,_xyz_in_Å": "H 168: 0.00 0.00 0.00; O 161: 0.48 0.84 -0.20; O 155: -0.34 -1.82 0.42; Ga 41: 0.99 0.75 -1.97; In 5: 1.46 1.12 1.77; O 113: -0.55 0.96 2.33; O 162: 0.86 -1.05 -2.39; Zn 49: 0.23 -2.67 -1.30; O 109: 2.70 -0.51 1.18; Ga 38: -2.11 -2.05 0.81; In 9: 1.57 -2.31 1.41; O 98: -0.23 1.80 -2.83; Ga 25: -0.83 -0.56 3.33; O 159: -3.32 -1.13 -0.27; O 77: -2.70 2.20 -0.63; In 19: -2.46 1.99 1.64; O 131: 0.76 -1.53 3.24; O 110: 1.93 -3.14 -0.47; O 102: 2.66 1.54 -2.15; O 117: -2.33 -1.45 2.60; Ga 33: -1.70 2.69 -2.09; O 139: 2.66 2.67 1.09", "about_this_form": ["Its H is bonded as at charge +1, and metals nearby trap the two further electrons. Except in Ga-rich films with no In, such forms nearly always lie over their site's form at +1 in HSE06, even with the Fermi level at the conduction edge."], "atoms": [{"line": "O 1s of atom 161", "is": "a hydroxyl's O", "neighbours_(and_how_many_O_each_metal_has)": "Ga at 1.85 Å (4 O), In at 2.22 Å (5 O); H at 0.983 Å", "from_the_defect_Å": 0.98, "in_the_perfect_film": "Ga at 1.82 Å (4 O), In at 2.07 Å (5 O), In at 2.17 Å (5 O)", "moved_from_there_Å": 0.31, "initial-state_shift_in_r²SCAN_eV": 0.26, "of_which_the_change_from_the_perfect_film_eV": 0.53, "shift_with_the_hole_eV": {"r²SCAN": 1.02, "LAK": 1.11, "HSE06": 1.01}}, {"line": "In 3d of atom 19", "is": "a metal with a share of the trapped electrons", "neighbours": "O at 2.28 and 2.30 Å; nearest metal Zn at 3.41 Å", "from_the_defect_Å": 3.56, "in_the_perfect_film": "O at 2.07, 2.09, 2.10, 2.23 and 2.37 Å; nearest metal Ga at 2.90 Å", "moved_from_there_Å": 2.36, "s_electrons_gained_in_r²SCAN": 0.43, "initial-state_shift_in_r²SCAN_eV": 0.08, "of_which_the_change_from_the_perfect_film_eV": -0.42, "shift_with_the_hole_eV": {"r²SCAN": -0.2, "LAK": -0.14, "HSE06": -0.24}}], "other_atoms_within_4_Å": {"columns": "the atom (and its neighbours), its distance from the defect in Å, its initial-state shift in r²SCAN, and the change in that from the perfect film, in eV", "rows": ["O 155 (InGaZn, was In2GaZn) 1.90 -0.15 -0.59", "Ga 41 (4 O) 2.33 -0.06 0.10", "In 5 (5 O) 2.55 -0.11 -0.12", "O 113 (In2Ga) 2.58 -0.42 -0.48", "O 162 (Ga2Zn) 2.74 0.03 -0.14", "Zn 49 (4 O) 2.98 -0.43 -0.23", "O 109 (In2Ga) 2.99 -0.14 -0.11", "Ga 38 (4 O) 3.05 -0.11 -0.40", "In 9 (5 O) 3.13 -0.14 -0.18", "O 98 (InGa2) 3.36 -0.16 -0.11", "Ga 25 (4 O) 3.48 0.05 -0.15", "O 159 (InGaZn, was In2GaZn) 3.52 0.01 -0.78", "O 77 (InGaZn) 3.54 -0.32 -0.68", "O 131 (InGaZn) 3.66 -0.03 -0.13", "O 110 (In2Zn) 3.71 -0.53 -0.15", "O 102 (InGa2) 3.74 0.32 0.13", "O 117 (Ga2Zn) 3.78 0.58 -0.15", "Ga 33 (4 O) 3.81 -0.39 -0.22", "O 139 (In2Zn) 3.92 -0.12 0.11"]}, "initial-state_shifts_in_r²SCAN_of_the_cell's_95_O_other_than_a_hydroxyl's": {"mean_change_from_the_perfect_film_of_the_12_within_4_Å_eV": -0.26, "greatest_eV": {"here": 0.91, "at_the_same_sites_in_the_perfect_film": 0.91}, "number_over_+0.8_eV": {"here": 1, "at_the_same_sites_in_the_perfect_film": 2}}, "rough_addition_to_the_shifts_beside_the_defect_if_it_were_alone,_with_no_background_or_free_carriers,_as_a_point_charge_in_the_film's_calculated_static_permittivity_eV": -0.31, "mean_seconds_for_one_hole_on_16_vCPUs,_with_the_last_two_starting_from_r²SCAN's_orbitals": {"the start in PBEsol": 320, "r²SCAN": 470, "LAK": 507, "HSE06": 2663}, "run_times": ["r²SCAN ground state, with core levels and field gradients, in VASP, 2 runs (168 to 169 atoms): 758 to 886 s each on 16 vCPUs (AMD EPYC, Intel Xeon).", "single points with a core hole in r²SCAN, then LAK, then HSE06, in VASP, 2 runs (169 atoms): 3,539 to 4,387 s each on 16 vCPUs (Intel Xeon).", "LAK ground state, with core levels and field gradients, in VASP (169 atoms): 821 s on 16 vCPUs (AMD EPYC).", "HSE06 ground state, with core levels and field gradients, in VASP (169 atoms): 3,021 s on 16 vCPUs (Intel Xeon)."]}